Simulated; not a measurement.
{"formula": "Ti4GaSi7", "space_group": "I-4m2", "property": "plasma frequency and Fermi velocity", "method": {"name": "r²SCAN", "program": "The DFT code and BoltzTraP2 26.3.1", "known_error": "In our tests on 28 metals, its plasma frequencies missed the measured ones by 13% in the median and were mostly too high, most of all in the magnets Fe and FeSn, at 1.7 and 2.6 times the measured."}, "notes": ["BoltzTraP2 interpolated the bands from 828 irreducible k-points. The sums over the Fermi surface are at 300 K, without spin–orbit coupling. The plasma frequency is Drude's, unscreened. All electrons are taken to have one mean free path λ, which isn't calculated. Correlations that make electrons heavier are left out."], "values": {"plasma_frequency_eV": 2.59, "rms_fermi_velocity_1e5_m_per_s": 3.72, "resistivity_times_mean_free_path_1e-16_ohm_m2": 29.2, "lowest_plasma_frequency_eV": 1.78, "highest_plasma_frequency_eV": 2.91, "resistivity_times_mean_free_path_along_best_axis_1e-16_ohm_m2": 23.5, "resistivity_times_mean_free_path_along_worst_axis_1e-16_ohm_m2": 57.6}, "structure": {"cell": {"a": 3.561, "c": 27.193}, "sites": [["Ti", "4e", 0, 0, 0.1772], ["Ti", "4f", 0, 0.5, 0.0759], ["Ga", "2a", 0, 0, 0], ["Si", "2b", 0, 0, 0.5], ["Si", "2c", 0, 0.5, 0.25], ["Si", "2d", 0, 0.5, 0.75], ["Si", "4e", 0, 0, 0.3464], ["Si", "4f", 0, 0.5, 0.595]], "relaxed_in": "r²SCAN", "starting_structure": "a calculated one, made by putting other elements into a structure from the Materials Project or the Crystallography Open Database and relaxing it with the learned potential PET-OMat"}, "ground_state": {"method": "r²SCAN", "program": "dft", "energy_above_hull_meV_per_atom": 0, "magnetic_order": "none"}, "notes_on_the_results": {"notes": ["The plasma frequency is 2.91 eV in the ab plane and 1.78 along c, with a root mean square of 2.59. On their own k-mesh, these sums have 0.27 states per eV and atom at the Fermi level.", "The resistivity times λ is 23.5 × 10⁻¹⁶ Ω m² in the ab plane and 57.6 along c, with a harmonic mean of 29.2."]}, "run_times": {"this_property": ["r²SCAN single point with band energies (12 atoms, 256 k-points, bands at 63 k-points): 26 s on 4 vCPUs (AMD EPYC).", "r²SCAN single point with band energies, 6 runs (12 atoms, 256 k-points): from 14 s (bands at 132 k-points) to 43 s (bands at 828 k-points) on 16 vCPUs (AMD EPYC), summing to 2.5 min.", "BoltzTraP2, band interpolation and Boltzmann transport, 4 runs (12 atoms, 5 bands): from 3 s (63 irreducible k-points) to 5 s (828 irreducible k-points) on 4 vCPUs (AMD EPYC), summing to 14 s.", "Together these used 43 vCPU-minutes."]}}